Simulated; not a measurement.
{"formula": "BaGa2Ge2", "space_group": "P-3m1", "property": "relaxed structure and formation energy", "method": {"name": "r²SCAN", "program": "dft", "known_error": "On alloys and other crystals with few anions or none in our tests, it missed measured formation enthalpies by 0.05 eV per atom and volumes by 1.5% on average. Its competing phases and elements may have used any of our builds. Put on one zero, their energies agreed within 0.13 meV per atom in nine of ten, but about one magnetic run in fifty ended in another state."}, "notes": ["The hull is built from a list of measured and predicted phases of these elements, in the same method. Most of those were relaxed by a learned potential and then loosely by DFT, which in a few left the potential's cell as it was.", "The states at the Fermi level are averaged over about 0.1 eV.", "The formation energy is relative to bcc Ba, α-Ga and diamond Ge."], "structure": {"cell": {"a": 4.307, "c": 7.74}, "sites": [["Ba", "1a", 0, 0, 0], ["Ga", "2d", "1/3", "2/3", 0.3683], ["Ge", "2d", "1/3", "2/3", 0.7143]], "relaxed_in": "r²SCAN", "before_relaxation": {"source": "a guess, made by putting other elements into a known structure and scaling its cell", "space_group": "P-3m1", "cell": {"a": 4.415, "c": 7.588}, "sites": [["Ba", "1a", 0, 0, 0], ["Ga", "2d", "1/3", "2/3", 0.3666], ["Ge", "2d", "1/3", "2/3", 0.7372]]}}, "values": {"formation_energy_eV_per_atom": -0.397, "energy_above_hull_meV_per_atom": 93, "cohesive_energy_eV_per_atom": 3.49, "band_gap_eV": 0.0, "states_at_fermi_level_per_eV_per_atom": 0.15, "unenhanced_sommerfeld_coefficient_mJ_per_K2_per_mol_of_atoms": 0.35, "density_g_per_cm3": 5.64, "volume_Å3_per_atom": 24.87, "magnetic_order": "none", "dimensions_of_bonding": 3, "is_polar": false, "nearest_neighbours_Å": {"Ga–Ge": 2.57, "Ba–Ge": 3.33}, "neighbours": {"Ba": "6 Ge at 3.33 Å and 6 Ga at 3.78 Å", "Ga": "4 Ge (3 at 2.57 and 1 at 2.68 Å), 3 Ga at 3.22 Å and 3 Ba at 3.78 Å", "Ge": "4 Ga (3 at 2.57 and 1 at 2.68 Å) and 3 Ba at 3.33 Å"}, "lowest_mixture_of_other_formulas": [{"formula": "BaGa4", "space_group": "I4/mmm", "share_of_atoms": 0.5, "formation_energy_eV_per_atom": -0.509, "structure_is_from": "the Materials Project"}, {"formula": "BaGe2", "space_group": "Pnma", "share_of_atoms": 0.3, "formation_energy_eV_per_atom": -0.631, "structure_is_from": "the Materials Project"}, {"formula": "Ge", "share_of_atoms": 0.2}], "energy_above_that_mixture_meV_per_atom": 47}, "notes_on_the_results": {"notes": ["DFT reaches this structure both by itself and after a learned potential has taken the relaxation's first steps. No distortion of lower symmetry was looked for, except any that an order of spins or orbitals brings, so the crystal may be unstable against one.", "The crystal lies 93 meV per atom above another structure of this formula, one built by analogy with a form of BaAl₂Ge₂, in space group Pnma. That structure has a formation energy of −0.490 eV per atom and 23.9 Å³ per atom, and is listed with 20 atoms in its primitive cell. On its own mesh of k-points, that structure's gap is zero in r²SCAN.", "No moments survive from a start with parallel spins.", "It has no gap, as the valence and conduction bands overlap, by at least 0.62 eV."]}, "run_times": {"relaxation_and_ground_state": ["The learned potential PET-MAD, first guess at the structure, which DFT may not use (5 atoms): 12 s on 4 vCPUs (AMD EPYC).", "r²SCAN single point, 5 runs (5 atoms): from 5 s (75 k-points, spin-polarised) to 30 s (972 k-points) on 4 vCPUs, summing to 60 s.", "r²SCAN relaxation, 2 runs (5 atoms): 6 s (144 k-points, 5 steps) and 21 s (375 k-points, 6 steps) on 4 vCPUs.", "r²SCAN relaxation (5 atoms, 972 k-points, 4 steps): 9 s on 16 vCPUs (Intel Xeon).", "r²SCAN single point with band energies, 2 runs (5 atoms, 405 k-points): 5 s (bands at 26 k-points) and 11 s (bands at 202 k-points) on 4 vCPUs (AMD EPYC).", "r²SCAN single point with band energies (5 atoms, 405 k-points, bands at 718 k-points): 5 s on 16 vCPUs (AMD EPYC).", "Together these used 11 vCPU-minutes."]}}